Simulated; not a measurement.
{"formula": "AgB2O4", "space_group": "I-42d", "property": "lattice thermal conductivity", "of": {"temperature_K": 300}, "method": {"name": "the phonons' Boltzmann equation with three-phonon, four-phonon and isotope scattering but none by spins, and wave-like tunnelling between branches, on forces from r²SCAN", "program": "The DFT code, phono3py 4.13 and FourPhonon 1.3, with our own scripts for the force constants", "known_error": "Our test against measurement left out runs that failed such a check."}, "notes": ["The crystal is taken as perfectly ordered, and any mixing of its elements on one kind of site, as in a solid solution, would usually lower the conductivity, and greatly if their masses differ widely.", "An element's sites are numbered in the order in which the structure lists them.", "Wavevectors q are in the reciprocal axes of the conventional cell. After ≡ comes the shortest equivalent one.", "The remaining notes are on the crystal's structure and ground state.", "r²SCAN can choose the wrong magnetic order, or give one to a crystal that really has none."], "caution": "Some of these results are doubtful; see the notes after them.", "values": {"conductivity_W_per_m_K": null}, "structure": {"cell": {"a": 11.909, "c": 5.828}, "sites": [["Ag", "4a", 0, 0, 0], ["Ag", "8d", 0.4194, 0.25, 0.125], ["B", "8d", 0.9997, 0.25, 0.125], ["B", "16e", 0.1492, 0.6851, 0.4451], ["O", "8d", 0.2448, 0.25, 0.125], ["O", "8d", 0.5944, 0.25, 0.125], ["O", "16e", 0.0694, 0.6685, 0.2531], ["O", "16e", 0.0724, 0.1821, 0.2794]], "relaxed_in": "r²SCAN", "starting_structure": "a guess, made by putting other elements into another crystal's structure, and relaxing or resizing it with learned potentials"}, "ground_state": {"method": "r²SCAN", "program": "dft", "energy_above_hull_meV_per_atom": 0, "magnetic_order": "ferrimagnetic", "kind_of_order_is_decided_in_this_method": false}, "notes_on_the_results": {"notes": ["Those differ slightly, which adds to the error of any difference between the runs, and can by itself fail a check.", "The conductivity isn't settled, since the mesh of phonons is too coarse for it.", "The solution itself came to 15.1 W/(m K), as a mean over directions. That and the figures below may be far off, and count as no values. The force constants were fitted to the forces in 36 randomly displaced supercells, with Born charges found by perturbation theory with PBEsol+U, on the crystal as relaxed in that, with a U of 5 eV on Ag.", "By direction, the solution came to 13.6 W/(m K) in the plane of a and b, and 18.1 along c.", "The forces are those of the ferrimagnetic state that was calculated, at 0 K. Its spins then have less symmetry than the crystal, so the fit averages the force constants over their domains, and misses the harmonic forces by 0.4%. Heat that the spins carry is left out, and so is their scattering of phonons. That scattering would lower the lattice's part, above all where the spins are disordered. In our test at 300 K, MnF₂, MnO and MnTe, and NiO and Fe₂O₃ with a U, came out at 0.7 to 1.4 times their measured conductivities, but Cr₂O₃ at 3.4 times.", "The heat capacity is 2.33 MJ/(m³ K). In displacements as large as classical thermal motion's, the cubic forces are 11% of the harmonic ones. The strongest bonds set that figure, which says little of a loosely held atom. Over all the modes, most of which carry little heat, the phonons' widths are on average 0.6% of their frequencies. Four-phonon collisions make 5% of the scattering of those that carry the heat.", "Half of the heat is carried by phonons below 61 cm⁻¹, and nine tenths below 200, in a spectrum that reaches 1124. Half is carried by free paths of over 190 nm, in modes that hold 0.43% of the heat capacity. Half is carried by phonons that are faster than 3.4 km/s, and half by those that live longer than 49 ps. These medians follow whichever modes still carry the heat, so more scattering can raise them.", "By frequency, in steps of 50 cm⁻¹ from zero, the shares of the heat are 37, 33, 16, 3, 2, 2 and 2%, with 4% above 350. By branch, counted from the lowest at each wavevector, the first 6 carry 32, 28, 9, 0, 0 and 0%, and the other 120 together 30%.", "These are the 8 modes with the largest shares of the heat on this mesh of 126 wavevectors, each with its number of equivalent wavevectors, its frequency, speed and lifetime, and their joint share: branch 2 at q = (1/3, 0, 0), ×4, 38 cm⁻¹, 3.9 km/s, 140 ps, 9.0%; branch 1 at q = (1/3, 0, 0), ×4, 35 cm⁻¹, 3.5 km/s, 160 ps, 8.3%; branch 1 at q = (1/3, 0, 1/7), ×8, 49 cm⁻¹, 3.6 km/s, 90 ps, 8.1%; branch 2 at q = (0, 0, 1/7), ×2, 35 cm⁻¹, 4.1 km/s, 200 ps, 5.9%; branch 1 at q = (0, 0, 1/7), ×2, 35 cm⁻¹, 4.1 km/s, 200 ps, 5.9%; branch 2 at q = (1/3, 0, 1/7), ×8, 55 cm⁻¹, 3.7 km/s, 51 ps, 4.9%; branch 3 at q = (1/3, 0, 0), ×4, 70 cm⁻¹, 4.6 km/s, 47 ps, 4.4%; branch 1 at q = (1/3, 1/3, 0), ×4, 53 cm⁻¹, 3.5 km/s, 80 ps, 3.6%. The modes nearest Γ also stand for the longer waves that the mesh misses, so their shares, and those of the lowest frequencies, depend on the mesh.", "It would be 5% higher without four-phonon scattering, 2% higher with one isotope of each element, and 1% higher by relaxation times. Tunnelling between modes gives 5% of it, or 0.76 W/(m K), which is left out of the shares of the heat above. Our own correction for the longest sound waves, which phono3py's mesh samples poorly, gives 22% of the conductivity. In grains of 100 nm, whose walls scatter every phonon, it is 6.57 W/(m K), or 44% as much. That includes 0.74 W/(m K) of tunnelling, which was calculated again with the walls' scattering added to the modes' widths. Of the heat in those grains, tunnelling aside, half is carried below 114 cm⁻¹ and nine tenths below 364, and the lowest three branches carry 37%. With tunnelling, the conductivity within such a grain is 5.94 W/(m K) along a, 5.94 along b and 7.82 along c. Tunnelling isn't calculated again for the mean values without four-phonon scattering and with one isotope of each element, but is held at 0.76 W/(m K).", "By the fitted force constants, the lowest optical mode at Γ is 77 cm⁻¹, moving the atoms mostly perpendicular to c, with 92% of its kinetic energy on Ag (90% on Ag2); and the lowest mode of the waves that double the cell, at the zone-boundary point q = (0, 0, 1) ≡ (1, 0, 0), is 70 cm⁻¹, with 66% of its kinetic energy on Ag (65% on Ag2) and 27% on O. A mode can be low because its atoms are heavy, so these shares needn't show which atom is held most loosely.", "A separate calculation of its harmonic spectrum, by frozen waves, found no imaginary mode at its own wavevectors.", "The remaining notes are on the crystal's structure and ground state.", "The magnetic order is undecided, since the lowest states are too close to rank with confidence.", "Without a U, the gap in r²SCAN of a compound with moments on an open d shell can be several times too narrow."]}, "run_times": {"this_property": ["Drawing of randomly displaced supercells: 3 s on 4 vCPUs (AMD EPYC).", "r²SCAN single point, 38 runs (spin-polarised): from 23 s (126 atoms, 4 k-points) to 3.0 min (210 atoms, 6 k-points) on 16 vCPUs (AMD EPYC), summing to 42 min.", "r²SCAN single point, 2 runs (168 atoms, 4 k-points, spin-polarised): 3.6 to 4.1 min each on 16 vCPUs (AMD EPYC).", "PBEsol+U single point, 2 runs (42 atoms, 24 k-points, spin-polarised): 45 to 46 s each on 4 vCPUs (AMD EPYC).", "PBEsol+U single point, 2 runs (42 atoms, spin-polarised): 41 s (160 k-points) and 44 s (192 k-points) on 16 vCPUs (AMD EPYC).", "PBEsol+U search for the lowest filling of the orbitals (42 atoms, 3×3×3 k-mesh, spin-polarised, light settings): 57 s on 4 vCPUs (AMD EPYC).", "PBEsol+U relaxation (42 atoms, 45 k-points, spin-polarised, 5 steps): 25 s on 16 vCPUs (AMD EPYC).", "PBEsol+U single point with band energies, 2 runs (42 atoms, 160 k-points, spin-polarised): 42 s (bands at 9 k-points) and 82 s (bands at 61 k-points) on 16 vCPUs (AMD EPYC).", "PBEsol+U DFPT permittivity and Born charges with their ground state (42 atoms, 160 k-points, further k-points of its own for the field's response, spin-polarised): 3.8 min on 16 vCPUs (AMD EPYC).", "phono3py and FourPhonon, phonon Boltzmann transport with three-phonon scattering and randomly sampled four-phonon processes, after a fit of force constants to given forces (42 atoms, 126 three-phonon q-points): 6.5 min on 16 vCPUs (AMD EPYC).", "Together these used 17 vCPU-hours."]}}